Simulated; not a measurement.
{"formula": "NiTi2O5", "space_group": "Cmcm", "property": "infrared spectrum", "method": {"name": "r²SCAN+U (U = 2.4 eV on Ni and 1.4 eV on Ti), from the harmonic vibrations at Γ and the Born charges, with those charges from Berry phases, and with the electronic permittivity in HSE06", "program": "dft", "known_error": "In our tests of r²SCAN on 200 measured infrared and Raman lines of 41 crystals, half of the frequencies were within 1.6% and nine in ten within 7%, soft ones worst, but no intensity was compared with a measurement; none of those tests was on a magnet."}, "notes": ["In our tests HSE06's electronic permittivity was 5% below the measured one in MnO, and 7 to 25% below PBEsol+U's in four oxides.", "By symmetry, the optical modes are 8Ag + 5B1g + 3B2g + 8B3g, seen in Raman spectra alone; 7B1u + 7B2u + 4B3u, seen in infrared spectra alone; and 3Au, seen in neither.", "Only a few kinds of bond are examined in naming a mode's motion, so it may also stretch others.", "The lines are at their harmonic, transverse frequencies. Stability away from Γ wasn't calculated. Intensities are areas, averaged over directions and for a mole of the formula as it's written. A relative one has the largest as 100, and is null where symmetry forbids the line. Brackets give the direction of the field that is absorbed. Only the main shares of the kinetic energy are given.", "The remaining notes are on the crystal's structure and ground state.", "In our tests on oxides of divalent Mn or Ni, the gap in r²SCAN with a U was mostly too narrow, by up to 1.8 eV.", "r²SCAN+U can choose the wrong magnetic order, or give one to a crystal that really has none."], "structure": {"cell": {"a": 3.788, "b": 9.613, "c": 9.963}, "sites": [["Ni", "4c", 0, 0.1941, 0.25], ["Ti", "8f", 0, 0.1354, 0.5678], ["O", "4c", 0, 0.7758, 0.25], ["O", "8f", 0, 0.0467, 0.1128], ["O", "8f", 0, 0.3153, 0.0624]], "relaxed_in": "r²SCAN+U (U = 2.4 eV on Ni and 1.4 eV on Ti)", "starting_structure": "a calculated one from the Open Quantum Materials Database"}, "values": {"infrared_active_lines": 18, "strongest_line_cm-1": 375, "its_intensity_km_per_mol": 3107, "total_intensity_km_per_mol": 11186, "highest_polar_longitudinal_frequency_cm-1": 889, "lines": [{"frequency_cm-1": 109, "symmetry": "Au", "relative_intensity": null, "raman_active": false, "kinetic_energy": "Ti 70%, O 30%"}, {"frequency_cm-1": 113, "symmetry": "B1u (∥ c)", "relative_intensity": 0, "raman_active": false, "kinetic_energy": "Ti 58%, O 36%"}, {"frequency_cm-1": 137, "symmetry": "B1g", "relative_intensity": null, "raman_active": true, "kinetic_energy": "Ni 61%, Ti 24%, O 16%"}, {"frequency_cm-1": 165, "symmetry": "Ag", "relative_intensity": null, "raman_active": true, "kinetic_energy": "Ni 73%"}, {"frequency_cm-1": 168, "symmetry": "B2g", "relative_intensity": null, "raman_active": true, "kinetic_energy": "Ti 57%, O 43%"}, {"frequency_cm-1": 184, "symmetry": "B3u (∥ a)", "relative_intensity": 4, "raman_active": false, "kinetic_energy": "Ni 62%, Ti 31%"}, {"frequency_cm-1": 188, "symmetry": "B3g", "relative_intensity": null, "raman_active": true, "kinetic_energy": "Ti 58%, Ni 39%"}, {"frequency_cm-1": 190, "symmetry": "B1g", "relative_intensity": null, "raman_active": true, "kinetic_energy": "Ti 38%, O 33%, Ni 29%"}, {"frequency_cm-1": 204, "symmetry": "B2g", "relative_intensity": null, "raman_active": true, "kinetic_energy": "O 59%, Ti 41%"}, {"frequency_cm-1": 210, "symmetry": "B1g", "relative_intensity": null, "raman_active": true, "kinetic_energy": "O 63%, Ti 36%"}, {"frequency_cm-1": 212, "symmetry": "B2u (∥ b)", "relative_intensity": 1, "raman_active": false, "kinetic_energy": "Ti 48%, O 48%"}, {"frequency_cm-1": 224, "symmetry": "B3g", "relative_intensity": null, "raman_active": true, "kinetic_energy": "Ni 52%, Ti 26%, O 22%"}, {"frequency_cm-1": 231, "symmetry": "B1u (∥ c)", "relative_intensity": 26, "raman_active": false, "kinetic_energy": "O 50%, Ni 45%"}, {"frequency_cm-1": 251, "symmetry": "B1u (∥ c)", "relative_intensity": 31, "raman_active": false, "kinetic_energy": "O 61%, Ti 38%", "motion": "stretches Ti–O"}, {"frequency_cm-1": 266, "symmetry": "B2u (∥ b)", "relative_intensity": 9, "raman_active": false, "kinetic_energy": "Ni 66%, O 25%"}, {"frequency_cm-1": 274, "symmetry": "Ag", "relative_intensity": null, "raman_active": true, "kinetic_energy": "Ti 82%, O 17%"}, {"frequency_cm-1": 276, "symmetry": "Au", "relative_intensity": null, "raman_active": false, "kinetic_energy": "O 79%, Ti 21%"}, {"frequency_cm-1": 287, "symmetry": "B3u (∥ a)", "relative_intensity": 20, "raman_active": false, "kinetic_energy": "O 81%, Ti 17%"}, {"frequency_cm-1": 297, "symmetry": "B3g", "relative_intensity": null, "raman_active": true, "kinetic_energy": "O 66%, Ti 34%"}, {"frequency_cm-1": 316, "symmetry": "B2u (∥ b)", "relative_intensity": 48, "raman_active": false, "kinetic_energy": "O 58%, Ti 39%", "motion": "stretches Ti–O"}, {"frequency_cm-1": 324, "symmetry": "Ag", "relative_intensity": null, "raman_active": true, "kinetic_energy": "O 66%, Ni 18%, Ti 16%"}, {"frequency_cm-1": 326, "symmetry": "B1u (∥ c)", "relative_intensity": 8, "raman_active": false, "kinetic_energy": "O 44%, Ti 35%, Ni 22%"}, {"frequency_cm-1": 336, "symmetry": "B2u (∥ b)", "relative_intensity": 2, "raman_active": false, "kinetic_energy": "O 98%"}, {"frequency_cm-1": 339, "symmetry": "Ag", "relative_intensity": null, "raman_active": true, "kinetic_energy": "O 97%"}, {"frequency_cm-1": 367, "symmetry": "B3g", "relative_intensity": null, "raman_active": true, "kinetic_energy": "O 73%, Ti 22%"}, {"frequency_cm-1": 375, "symmetry": "B3u (∥ a)", "relative_intensity": 100, "raman_active": false, "kinetic_energy": "O 82%", "motion": "stretches Ti–O"}, {"frequency_cm-1": 401, "symmetry": "Ag", "relative_intensity": null, "raman_active": true, "kinetic_energy": "O 68%, Ti 28%", "motion": "stretches Ti–O"}, {"frequency_cm-1": 429, "symmetry": "B1g", "relative_intensity": null, "raman_active": true, "kinetic_energy": "O 90%"}, {"frequency_cm-1": 433, "symmetry": "B2u (∥ b)", "relative_intensity": 21, "raman_active": false, "kinetic_energy": "O 76%, Ti 23%"}, {"frequency_cm-1": 445, "symmetry": "B3g", "relative_intensity": null, "raman_active": true, "kinetic_energy": "O 93%", "motion": "stretches Ti–O"}, {"frequency_cm-1": 453, "symmetry": "Au", "relative_intensity": null, "raman_active": false, "kinetic_energy": "O 92%", "motion": "stretches Ti–O"}, {"frequency_cm-1": 459, "symmetry": "B1u (∥ c)", "relative_intensity": 23, "raman_active": false, "kinetic_energy": "O 92%", "motion": "stretches Ti–O"}, {"frequency_cm-1": 477, "symmetry": "B3g", "relative_intensity": null, "raman_active": true, "kinetic_energy": "O 65%, Ti 35%"}, {"frequency_cm-1": 483, "symmetry": "Ag", "relative_intensity": null, "raman_active": true, "kinetic_energy": "O 100%", "motion": "stretches Ti–O"}, {"frequency_cm-1": 501, "symmetry": "Ag", "relative_intensity": null, "raman_active": true, "kinetic_energy": "Ti 53%, O 45%"}, {"frequency_cm-1": 520, "symmetry": "B3u (∥ a)", "relative_intensity": 21, "raman_active": false, "kinetic_energy": "O 96%", "motion": "stretches Ti–O"}, {"frequency_cm-1": 555, "symmetry": "B1u (∥ c)", "relative_intensity": 1, "raman_active": false, "kinetic_energy": "O 92%", "motion": "stretches Ti–O"}, {"frequency_cm-1": 588, "symmetry": "B2g", "relative_intensity": null, "raman_active": true, "kinetic_energy": "O 98%", "motion": "stretches Ti–O"}, {"frequency_cm-1": 598, "symmetry": "B3g", "relative_intensity": null, "raman_active": true, "kinetic_energy": "O 86%", "motion": "stretches Ti–O"}, {"frequency_cm-1": 606, "symmetry": "B1g", "relative_intensity": null, "raman_active": true, "kinetic_energy": "O 99%", "motion": "stretches Ti–O"}, {"frequency_cm-1": 638, "symmetry": "B2u (∥ b)", "relative_intensity": 6, "raman_active": false, "kinetic_energy": "O 76%, Ti 24%", "motion": "stretches Ti–O"}, {"frequency_cm-1": 723, "symmetry": "B1u (∥ c)", "relative_intensity": 5, "raman_active": false, "kinetic_energy": "O 91%", "motion": "stretches Ti–O"}, {"frequency_cm-1": 753, "symmetry": "B2u (∥ b)", "relative_intensity": 35, "raman_active": false, "kinetic_energy": "O 86%", "motion": "stretches Ti–O"}, {"frequency_cm-1": 773, "symmetry": "B3g", "relative_intensity": null, "raman_active": true, "kinetic_energy": "O 92%", "motion": "stretches Ti–O"}, {"frequency_cm-1": 789, "symmetry": "Ag", "relative_intensity": null, "raman_active": true, "kinetic_energy": "O 92%", "motion": "stretches Ti–O"}]}, "ground_state": {"method": "r²SCAN+U", "program": "dft", "energy_above_hull_meV_per_atom": 34, "magnetic_order": "antiferromagnetic"}, "notes_on_the_results": {"notes": ["The Born charges, as means over directions and each element's atoms, are 2.29 for Ni, 5.31 for Ti and −2.58 for O. A line's dipole needn't follow from the mean Born charges, since their principal values run from −4.69 to −0.90 for O."]}, "run_times": {"this_property": ["r²SCAN+U finite-difference Γ-point phonons with their ground state (16 atoms, 80 k-points, spin-polarised): 16 min on 16 vCPUs (AMD EPYC).", "r²SCAN+U single point with Berry-phase polarisation, 19 runs (16 atoms, 192 k-points, spin-polarised): 60 s to 2.6 min each on 16 vCPUs (AMD EPYC), summing to 32 min.", "HSE06 single point (16 atoms, 24 k-points, spin-polarised): 35 s on 16 vCPUs (AMD EPYC).", "HSE06 DFPT permittivity and Born charges with their ground state (16 atoms, 24 k-points, spin-polarised): 16 min on 16 vCPUs (AMD EPYC).", "Together these used 17 vCPU-hours."]}}